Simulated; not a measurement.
{"formula": "Cu2HgSiTe3S", "space_group": "Cm", "property": "Bader charges", "method": {"name": "r²SCAN+rVV10, with Bader's analysis of the density", "program": "our DFT code", "known_error": "In our tests on over 100 crystals, our DFT code's and VASP's mean charges of an element differed by 0.01 e in the median, and by about 0.3 e at most, in perchlorates, where our DFT code's match a calculation with all the electrons."}, "notes": ["A Bader charge is not an oxidation state: in a salt it's usually smaller, and in an alloy it also counts how the atoms share the space.", "Our own script averages the atoms' charges, and gives any maximum of the density on a bond between two like atoms of a non-metal or metalloid to those atoms.", "The values leave out spin–orbit coupling.", "The remaining notes are on the crystal's structure and ground state.", "The ground state's two gaps alone don't show whether spin–orbit coupling has inverted the bands.", "r²SCAN+rVV10 puts Cu's and Ag's filled d levels too high, so such a compound's gap is typically 0.6 to 1.1 eV too narrow, and can close."], "structure": {"cell": {"a": 8.411, "b": 8.466, "c": 7.002, "beta": 125.91}, "sites": [["Cu", "4b", 0, 0.2233, 0], ["Hg", "2a", 0.5018, 0, 0.4775], ["Si", "2a", 0.0093, 0, 0.455], ["Te", "2a", 0.6353, 0, 0.1895], ["Te", "4b", 0.1296, 0.2261, 0.7465], ["S", "2a", 0.0992, 0, 0.2227]], "relaxed_in": "r²SCAN+rVV10", "starting_structure": "a calculated one from the Open Quantum Materials Database"}, "values": {"mean_charges_e": {"Cu": 0.31, "Hg": 0.23, "Si": 1.27, "Te": -0.35, "S": -1.09}, "mean_basin_volumes_Å3": {"Cu": 16.0, "Hg": 27.4, "Si": 14.1, "Te": 34.1, "S": 26.0}}, "ground_state": {"method": "r²SCAN+rVV10", "program": "our DFT code", "energy_above_hull_meV_per_atom": 45, "magnetic_order": "none"}, "run_times": {"this_property": ["Our DFT code, r²SCAN+rVV10 single point with Bader charges (8 atoms, 200 k-points): 38 s on 4 vCPUs (AMD EPYC)."]}}